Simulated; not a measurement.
{"formula": "Na3LaCe2Se6", "space_group": "C2/m", "property": "band gap", "method": {"name": "HSE06, without phonons or spin–orbit coupling", "program": "dft", "known_error": "We have no test on such magnets, and in our tests on 44 magnetic insulators of 3d metals HSE06 missed the measured gap by 0.7 eV on average."}, "notes": ["Coordinates of k are in the reciprocal axes of the conventional cell.", "The remaining notes are on the crystal's structure and ground state.", "r²SCAN leaves the 4f electron of trivalent Ce at the Fermi level, which can make an insulator a metal. A partly filled 4f shell has several states in r²SCAN, and a calculation can end in one that is up to 0.1 eV per atom above the lowest.", "r²SCAN+rVV10 can choose the wrong magnetic order, or give one to a crystal that really has none."], "caution": "The crystal's structure or ground state is in some doubt; see the notes after the results.", "values": {"band_gap_eV": 2.88, "gap_type": "indirect", "valence_top_at": "Γ", "conduction_bottom_at": "zone-boundary point k = (0, 1, 0)", "least_direct_gap_eV": 3.09, "least_direct_gap_at": "zone-boundary point k = (0, 1, 0)"}, "structure": {"cell": {"a": 7.479, "b": 12.954, "c": 7.28, "beta": 110.03}, "sites": [["Na", "2a", 0, 0, 0], ["Na", "4g", 0, 0.3332, 0], ["La", "2d", 0, 0.5, 0.5], ["Ce", "4h", 0, 0.1667, 0.5], ["Se", "4i", 0.2444, 0, 0.7413], ["Se", "8j", 0.2483, 0.332, 0.7407]], "relaxed_in": "r²SCAN+rVV10", "starting_structure": "a calculated one from the Alexandria database"}, "ground_state": {"method": "r²SCAN+rVV10", "program": "dft", "energy_above_hull_meV_per_atom": 0, "band_gap_eV": 0.99, "magnetic_order": "antiferromagnetic", "kind_of_order_is_decided_in_this_method": false}, "notes_on_the_results": {"notes": ["The remaining notes are on the crystal's structure and ground state.", "The magnetic order is undecided, since the lowest states are too close to rank with confidence.", "The gap depends on the order: in r²SCAN+rVV10 and on the same k-points, another state, with a net moment of 2.0 μB per formula unit, has a gap that is 0.11 eV narrower."]}, "run_times": {"this_property": ["HSE06 single point with band energies (12 atoms, 3×3×3 k-mesh, bands at 6 k-points, spin-polarised): 8.2 min on 16 vCPUs (Intel Xeon)."]}}